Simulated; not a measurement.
{"material": "amorphous Ge₅₀Se₅₀", "family": "infrared chalcogenide glasses", "design": {"base": "Ge", "second": "Se", "second_percent": 50, "third": null, "third_percent": 0, "fourth": null, "fourth_percent": 0}, "nominal_atomic_percent": {"Ge": 50.0, "Se": 50.0}, "method": "One cell of this glass, which learned potentials quenched from the melt and DFT then relaxed. One cell's values scatter about the glass's. The melts were cooled under a load, which was chosen to bring six trial glasses near their measured densities. So fast a quench leaves more disorder than a real glass has, and the composition may really crystallise or unmix. VASP then calculated the cells in r²SCAN+rVV10 at one k-point, without spin. A cell counts as relaxed if no force is over 0.15 eV/Å. A learned potential proposes how the ions follow a strain or a field, and directions in which it slides are pinned. That can leave one cell's modulus a fifth too high. The moduli are Voigt's averages, an upper bound. Neighbours are counted within 0.4 Å of the sum of their covalent radii but not across four-membered rings, and their means are over the atoms. The mean bond length averages each kind of bond's median. The formation energy is from the elements' crystals and molecules, whose runs had their own cutoff and k-meshes, with no correction. The electrons' responses are plain r²SCAN's. The spectrum is of independent electrons on a finer mesh, with the empty bands raised by HSE06's shift. Tauc's line is fitted where α is 100,000 to 400,000 per cm. The index is at 1550 nm, from that spectrum alone. The index leaves out the defects' absorption, below the Tauc gap or under 0.25 eV in r²SCAN. A nearly gapless cell's index can be a fifth from the others'.", "check_against_measurements": {"summary": "Against measurements on chalcogenide films and glasses, this method's mean error, and its root-mean-square error in a change, were: density 3% low and 4% (32 cases, and 1 with no value); Young's modulus 14% low and 20% (32 cases); index 7% high and 11% (18 cases); dielectric constant κ 4% high and 24% (8 cases, and 2 with no value); Tauc gap 22% low and 29% (27 cases). Over amorphous materials of all sorts, they were 1% high and 2% for 50 bond lengths, and 1% high and 13% for 53 coordination numbers. Between like materials the Tauc gap did no better than predicting no change. There were too few cases to judge dielectric constant κ. No formation energy or thermal conductivity was compared.", "properties": {"density": {"bar": "met", "least_change_taken_as_resolved": "10%"}, "Young's modulus": {"bar": "missed, with an error in a change of 20%, against a bar of 13% and 44% for predicting no change", "least_change_taken_as_resolved": "22%"}, "refractive index": {"bar": "missed, with an error in a change of 11%, against a bar of 3.5% and 22% for predicting no change", "least_change_taken_as_resolved": "13%"}, "mean bond length": {"bar": "missed, with an error in a change of 2.7% among films, against a bar of 2% and 22% for predicting no change", "least_change_taken_as_resolved": "4%"}, "mean coordination number": {"bar": "missed, with an error in a change of 13% (15% among films), against a bar of 10% and 69% for predicting no change", "least_change_taken_as_resolved": "17%"}}, "failed": {"Tauc gap, between like materials": "an error in a change of 29%, against a bar of 9% and 24% for predicting no change"}}, "atoms_in_the_cell": {"Ge": 50, "Se": 50}, "density_g_per_cm3": 4.733, "youngs_modulus_gpa": 28.138, "mean_coordination": 3.0, "mean_bond_length_angstrom": 2.463, "formation_energy_ev_per_atom": -0.116, "bulk_modulus_gpa": 20.339, "shear_modulus_gpa": 11.083, "failures": [], "structure_from_the_learned_potential": {"cubic_cell_side_angstrom": 13.926, "positions_angstrom": {"Ge": [[12.597, 7.956, 3.532], [5.832, 6.222, 6.424], [6.136, 8.405, 9.308], [1.315, 10.53, 12.271], [10.151, 1.401, 7.279], [12.119, 7.764, 13.369], [6.69, 3.085, 12.01], [10.435, 11.959, 9.459], [1.788, 4.839, 8.875], [2.158, 7.558, 2.116], [8.973, 3.603, 11.175], [3.629, 12.231, 5.645], [1.586, 13.763, 13.165], [11.773, 0.94, 3.917], [1.781, 3.165, 11.954], [11.989, 3.547, 9.723], [8.065, 9.576, 1.266], [8.617, 5.689, 9.772], [0.741, 0.708, 9.029], [6.353, 9.829, 12.129], [10.449, 9.312, 0.557], [1.545, 9.803, 3.531], [0.843, 2.262, 1.98], [11.707, 13.889, 1.63], [8.976, 8.924, 7.05], [6.733, 11.597, 8.258], [1.492, 0.2, 3.258], [13.16, 11.973, 1.208], [9.926, 2.593, 0.584], [4.041, 4.06, 3.561], [9.713, 5.171, 7.591], [12.13, 4.842, 6.498], [13.889, 6.288, 2.267], [7.503, 11.961, 0.828], [0.396, 11.086, 7.831], [4.11, 5.045, 0.155], [12.044, 10.036, 2.217], [13.848, 4.065, 3.385], [6.324, 2.549, 0.517], [9.651, 13.121, 0.291], [9.423, 9.058, 4.531], [11.863, 9.327, 9.582], [3.436, 1.886, 10.614], [13.38, 7.995, 5.947], [7.428, 11.9, 4.222], [9.085, 7.226, 11.733], [1.457, 11.917, 2.13], [1.782, 6.547, 5.468], [7.907, 3.694, 4.912], [2.581, 3.079, 0.413]], "Se": [[13.476, 12.313, 12.712], [2.558, 12.173, 7.802], [11.612, 7.217, 11.064], [5.96, 12.672, 2.446], [12.638, 5.609, 0.342], [8.078, 9.36, 10.418], [3.436, 0.446, 4.571], [12.987, 1.703, 0.474], [5.457, 3.779, 5.65], [4.19, 1.334, 0.577], [8.391, 3.031, 7.355], [13.751, 0.175, 5.004], [7.208, 9.183, 3.493], [1.234, 4.125, 5.387], [9.126, 11.419, 7.318], [6.369, 12.113, 12.64], [9.185, 4.723, 13.335], [12.332, 2.46, 7.416], [3.191, 7.169, 13.904], [3.792, 6.565, 3.796], [2.966, 6.497, 7.645], [11.304, 8.051, 7.476], [7.929, 1.729, 1.97], [13.693, 2.084, 11.011], [11.572, 3.351, 3.804], [13.762, 10.402, 5.619], [3.726, 10.152, 4.535], [10.473, 11.095, 3.699], [1.743, 5.408, 11.189], [6.265, 6.011, 9.043], [9.496, 0.93, 12.615], [5.872, 9.435, 7.238], [10.301, 11.124, 12.883], [4.477, 9.133, 10.843], [2.44, 13.572, 10.732], [0.268, 8.883, 13.848], [5.928, 12.818, 6.167], [5.063, 4.864, 11.913], [2.865, 11.716, 0.206], [13.364, 5.422, 8.679], [2.77, 2.683, 8.387], [8.322, 6.112, 5.804], [9.764, 0.472, 9.373], [5.708, 1.368, 10.593], [12.685, 12.723, 8.437], [5.899, 4.687, 1.718], [0.407, 9.252, 9.333], [10.345, 7.198, 3.304], [9.899, 0.246, 5.22], [6.529, 8.306, 13.907]]}}, "structure_relaxed_by_dft": {"cubic_cell_side_angstrom": 13.855, "positions_angstrom": {"Ge": [[12.575, 7.939, 3.515], [5.793, 6.231, 6.349], [6.029, 8.353, 9.23], [1.285, 10.545, 12.131], [10.092, 1.393, 7.264], [12.105, 7.679, 13.258], [6.718, 3.0, 11.925], [10.38, 11.872, 9.512], [1.804, 4.867, 8.784], [2.267, 7.536, 2.092], [9.033, 3.487, 11.119], [3.568, 12.095, 5.61], [1.541, 13.715, 13.084], [11.722, 0.958, 3.917], [1.782, 3.215, 11.862], [11.917, 3.61, 9.646], [8.0, 9.513, 1.233], [8.536, 5.649, 9.816], [0.715, 0.745, 8.985], [6.24, 9.813, 12.048], [10.34, 9.148, 0.476], [1.464, 9.683, 3.482], [0.864, 2.261, 1.968], [11.661, 13.783, 1.679], [8.846, 8.87, 7.051], [6.679, 11.544, 8.244], [1.483, 0.18, 3.184], [13.103, 11.861, 1.229], [9.874, 2.617, 0.684], [3.976, 4.038, 3.581], [9.71, 5.236, 7.625], [12.029, 4.857, 6.418], [0.05, 6.297, 2.242], [7.45, 11.903, 0.805], [0.423, 11.015, 7.893], [4.126, 5.014, 0.136], [11.914, 9.926, 2.172], [13.847, 4.083, 3.372], [6.321, 2.492, 0.501], [9.618, 13.052, 0.331], [9.381, 8.961, 4.541], [11.713, 9.22, 9.519], [3.428, 1.91, 10.533], [13.365, 7.963, 5.95], [7.362, 11.83, 4.174], [8.979, 7.229, 11.798], [1.512, 11.805, 2.101], [1.869, 6.689, 5.395], [7.874, 3.694, 4.897], [2.579, 3.091, 0.395]], "Se": [[13.339, 12.268, 12.657], [2.631, 12.054, 7.829], [11.444, 7.098, 10.989], [5.846, 12.551, 2.413], [12.652, 5.548, 0.33], [7.989, 9.265, 10.372], [3.42, 0.396, 4.535], [12.908, 1.679, 0.494], [5.418, 3.745, 5.657], [4.166, 1.31, 0.521], [8.364, 3.051, 7.361], [13.708, 0.204, 4.98], [7.181, 9.1, 3.481], [1.34, 4.24, 5.351], [9.104, 11.368, 7.32], [6.362, 12.112, 12.514], [9.14, 4.719, 13.278], [12.257, 2.466, 7.364], [3.127, 7.092, 13.749], [3.924, 6.549, 3.711], [2.958, 6.6, 7.624], [11.182, 7.963, 7.402], [7.877, 1.665, 2.025], [13.58, 2.125, 10.988], [11.541, 3.37, 3.804], [13.694, 10.392, 5.686], [3.667, 10.0, 4.516], [10.443, 11.017, 3.726], [1.793, 5.45, 11.09], [6.231, 5.942, 8.96], [9.552, 0.934, 12.593], [5.773, 9.415, 7.164], [10.207, 11.037, 12.796], [4.355, 9.181, 10.723], [2.4, 13.523, 10.653], [0.286, 8.878, 13.74], [5.867, 12.727, 6.119], [5.097, 4.787, 11.843], [2.854, 11.657, 0.111], [13.309, 5.435, 8.602], [2.751, 2.688, 8.295], [8.272, 6.107, 5.787], [9.654, 0.456, 9.349], [5.684, 1.313, 10.485], [12.656, 12.67, 8.524], [5.899, 4.604, 1.699], [0.362, 9.143, 9.371], [10.328, 7.09, 3.329], [9.833, 0.265, 5.194], [6.423, 8.27, 13.815]]}}, "run_times": ["melt and quench on a learned NEP in LAMMPS, and an anneal on PET-MAD-S 1.6, 6 runs (100 atoms): 1,397 to 1,467 s each on 4 vCPUs (AMD EPYC).", "r²SCAN+rVV10 relaxation in VASP, 6 runs (100 atoms): 383 to 1,181 s each on 16 vCPUs (AMD EPYC, Intel Xeon).", "r²SCAN response to a field in VASP, 4 runs (100 atoms): 1,326 to 2,323 s each on 16 vCPUs (AMD EPYC, Intel Xeon).", "r²SCAN+rVV10 force constants in VASP, 4 runs (100 atoms): 348 to 622 s each on 16 vCPUs (AMD EPYC, Intel Xeon).", "r²SCAN+rVV10 elastic constants in VASP, 6 runs (100 atoms): 581 to 1,309 s each on 16 vCPUs (Intel Xeon).", "HSE06 levels in VASP, 4 runs (100 atoms): 147 to 205 s each on 16 vCPUs (AMD EPYC, Intel Xeon).", "r²SCAN optical spectrum in VASP, 4 runs (100 atoms): 354 to 462 s each on 16 vCPUs (AMD EPYC, Intel Xeon)."]}